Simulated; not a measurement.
{"formula": "AgMgRhCl6", "space_group": "P-31c", "property": "refractive index and optical absorption", "method": {"name": "r²SCAN by independent particles, moved to HSE06's gap, without excitons, local fields, phonons or spin–orbit coupling", "program": "dft", "known_error": "In our tests on 54 crystals with direct gaps over 1.2 eV, it missed the refractive index measured below the gap by 3% on average, while Abbe numbers were about a quarter too high, and absorption near the edge was often only half the measured."}, "notes": ["If this gap lies between the filled and the empty d levels of Rh, excitations within that shell can absorb light far below it.", "The onsets share the error of HSE06's gap. In our tests on 13 compounds of Ru, Rh or Os without moments, to which it gave under 2.3 eV, HSE06's gap was always wider than the measured one, by 0.35 eV on average.", "Coordinates of k are in the reciprocal axes of the conventional cell.", "The remaining notes are on the crystal's structure and ground state.", "r²SCAN puts Cu's and Ag's filled d levels too high, so such a compound's gap is typically 1 to 2 eV too narrow, and can close."], "values": {"refractive_index_at_long_wavelengths": 2.07, "electronic_permittivity": 4.3, "refractive_index_at_589_nm": 2.19, "refractive_index_at_589_nm_by_polarisation": {"across c": 2.19, "along c": 2.2}, "birefringence_at_long_wavelengths": 0.005, "birefringence_at_589_nm": 0.001, "abbe_number": 9.5, "onset_of_direct_absorption_at_1_per_μm_eV": 3.13, "onset_above_band_gap_eV": 0.12, "onset_of_direct_absorption_at_10_per_μm_eV": 3.18, "direct_absorption_at_589_nm_per_μm": 0, "efficiency_of_an_ideal_solar_cell_0.5_μm_thick_by_direct_absorption_percent": 3.2}, "structure": {"cell": {"a": 6.225, "c": 11.867}, "sites": [["Ag", "2b", 0, 0, 0], ["Mg", "2c", "1/3", "2/3", 0.25], ["Rh", "2d", "2/3", "1/3", 0.25], ["Cl", "12i", 0.0168, 0.3652, 0.6352]], "relaxed_in": "r²SCAN", "starting_structure": "a calculated one from the Alexandria database"}, "ground_state": {"method": "r²SCAN", "program": "dft", "energy_above_hull_meV_per_atom": 10, "magnetic_order": "none"}, "notes_on_the_results": {"notes": ["Every transition is moved up by 1.24 eV, which makes the least direct gap 3.08 eV, as in HSE06. The band gap in HSE06 is 3.00 eV, and without phonons nothing is absorbed between the two.", "The transition across r²SCAN's least direct gap, at a point near k = (0.44, −0.21, 0.48), is weak: its Kane energy 2|p|²/m is 0.01 eV, as a mean over polarisations (0.00 across c and 0.03 along c). No transition at that point up to 3.0 eV higher has a mean Kane energy of 1 eV. But absorption is strong just above that gap, so the transition across the least direct gap doesn't describe the edge.", "Up to 10 eV, the mean ε₂, smoothed by 0.1 eV, has peaks of 3.5 at 3.4 eV, 2.9 at 4.7 eV and 4.1 at 6.8 eV.", "Sunlight (AM1.5G) offers 1.9 mA/cm² above the band gap of 3.00 eV, of which a film 500 nm thick on a mirror, with no reflection at its front, absorbs 1.3 by direct transitions. With only the radiative loss of a perfect absorber with that gap, a film's efficiency would be 3.2%."]}, "run_times": {"this_property": ["HSE06 single point with band energies (18 atoms, 32 k-points, bands at 3 k-points): 23 s on 16 vCPUs (AMD EPYC).", "r²SCAN single point with independent-particle optics (18 atoms, 48 k-points, 173 bands, k·p interpolation between the k-points): 56 s on 4 vCPUs (Intel Xeon).", "r²SCAN single point with independent-particle optics (18 atoms, 48 k-points, 1 k-point for the optics, 40 empty bands): 25 s on 4 vCPUs (Intel Xeon).", "Together these used 12 vCPU-minutes."]}}